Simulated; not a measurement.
{"formula": "BaNi2SbAs", "space_group": "P4/nmm", "property": "relaxed structure and formation energy", "method": {"name": "r²SCAN", "program": "dft", "known_error": "On compounds other than oxides and halides in our tests, it missed measured formation enthalpies by 0.06 eV per atom and volumes by 1.6% on average. Its competing phases and elements may have used any of our builds. Put on one zero, their energies agreed within 0.13 meV per atom in nine of ten, but about one magnetic run in fifty ended in another state."}, "notes": ["A learned potential took the relaxation's first steps, and DFT finished it. No distortion of lower symmetry was looked for, except any that an order of spins or orbitals brings, so the crystal may be unstable against one.", "The values with spin–orbit coupling rest on a further run, with no atom moved. All the others leave it out.", "The hull is built from a list of measured and predicted phases of these elements, in the same method. Most of those were relaxed by a learned potential and then loosely by DFT, which in a few left the potential's cell as it was.", "In our tests the cohesive energies of 22 transition metals missed by 0.4 eV per atom on average, and a compound carries its elements' errors in proportion.", "The states at the Fermi level are averaged over about 0.1 eV.", "A label such as Ni1 counts that element's sites, in the structure's order.", "Our list of phases has no other structure of this formula, so none was compared."], "structure": {"origin_choice": 2, "cell": {"a": 4.47, "c": 10.268}, "sites": [["Ba", "2c", 0.25, 0.25, 0.2611], ["Ni", "2a", 0.75, 0.25, 0], ["Ni", "2c", 0.25, 0.25, 0.5949], ["Sb", "2c", 0.25, 0.25, 0.8764], ["As", "2b", 0.75, 0.25, 0.5]], "relaxed_in": "r²SCAN", "before_relaxation": {"source": "a calculated one from the Open Quantum Materials Database", "space_group": "P4/nmm", "origin_choice": 2, "cell": {"a": 4.5, "c": 10.286}, "sites": [["Ba", "2c", 0.25, 0.25, 0.2599], ["Ni", "2a", 0.75, 0.25, 0], ["Ni", "2c", 0.25, 0.25, 0.6002], ["Sb", "2c", 0.25, 0.25, 0.8747], ["As", "2b", 0.75, 0.25, 0.5]]}}, "values": {"formation_energy_eV_per_atom": -0.613, "energy_above_hull_meV_per_atom": 93, "cohesive_energy_eV_per_atom": 3.96, "band_gap_eV": 0.0, "states_at_fermi_level_per_eV_per_atom": 0.67, "unenhanced_sommerfeld_coefficient_mJ_per_K2_per_mol_of_atoms": 1.57, "density_g_per_cm3": 7.31, "volume_Å3_per_atom": 20.52, "magnetic_order": "none", "formation_energy_with_spin_orbit_eV_per_atom": -0.613, "band_gap_with_spin_orbit_eV": 0.0, "states_at_fermi_level_with_spin_orbit_per_eV_per_atom": 0.67, "dimensions_of_bonding": 3, "is_polar": false, "nearest_neighbours_Å": {"Ni–As": 2.44, "Ni–Sb": 2.57, "Ba–As": 3.32}, "neighbours": {"Ba": "4 As at 3.32 Å, 9 Ni (1 at 3.43 and 8 at 3.49 Å) and 4 Sb at 3.46 Å [1 more Sb at 3.95 Å]", "Ni1": "4 Sb at 2.57 Å and 4 Ni at 3.16 Å", "Ni2": "4 As at 2.44 Å and 1 Sb at 2.89 Å [NiAs₄, all to one side, with angles of 81 and 133°]", "Sb": "5 Ni (4 at 2.57 and 1 at 2.89 Å) and 4 Ba at 3.46 Å [1 more Ba at 3.95 Å]", "As": "4 Ni at 2.44 Å and 4 Ba at 3.32 Å [AsNi₄Ba₄ triangular dodecahedron]"}, "lowest_mixture_of_other_formulas": [{"formula": "BaNi9As5", "space_group": "P6_3/mmc", "share_of_atoms": 0.6, "formation_energy_eV_per_atom": -0.484, "structure_is_from": "the Materials Project"}, {"formula": "BaSb", "space_group": "P-62m", "share_of_atoms": 0.32, "formation_energy_eV_per_atom": -1.234, "structure_is_from": "OQMD"}, {"formula": "NiSb", "space_group": "P6_3/mmc", "share_of_atoms": 0.08, "formation_energy_eV_per_atom": -0.255, "structure_is_from": "the Materials Project"}], "energy_above_that_mixture_meV_per_atom": 93}, "notes_on_the_results": {"notes": ["Through its 4 As, Ba shares a face with 1 Ni, edges with 4 Ba and 4 Ni, and corners with 4 Ba (Ba–As–Ba 85°) and 4 Ni. Through its 4 As, Ni2 shares a face with 1 Ba, edges with 4 Ba and 4 Ni, and corners with 4 Ba and 4 Ni (Ni–As–Ni 133°). That count leaves out Sb.", "The formation energy is relative to bcc Ba, ferromagnetic fcc Ni, rhombohedral Sb and black As (not its usual form).", "No lower state came from starting with parallel or opposed spins."]}, "run_times": {"relaxation_and_ground_state": ["The learned potential PET-OMat, first guess at the structure, which DFT may not use (10 atoms): 9 s on 4 vCPUs (AMD EPYC).", "r²SCAN single point, 8 runs (10 atoms): from 10 s (196 k-points, light settings) to 37 s (192 k-points, spin-polarised, light settings) on 4 vCPUs (Intel Xeon), summing to 3.1 min.", "r²SCAN single point, 4 runs (20 atoms, spin-polarised, light settings): from 14 s (98 k-points) to 27 s (96 k-points) on 16 vCPUs, summing to 77 s.", "r²SCAN relaxation, 2 runs (10 atoms): 13 s (196 k-points, 6 steps) and 15 s (432 k-points, 4 steps) on 16 vCPUs (Intel Xeon).", "r²SCAN single point with band energies (10 atoms, 256 k-points, bands at 121 k-points): 18 s on 16 vCPUs (Intel Xeon).", "r²SCAN single point with density of states (10 atoms, 147 k-points, 1,176-point k-mesh for the density of states): 9 s on 16 vCPUs (AMD EPYC).", "r²SCAN+SOC single point with density of states (10 atoms, 147 k-points, 1,176-point k-mesh for the density of states): 25 s on 16 vCPUs (AMD EPYC).", "Together these used 55 vCPU-minutes."]}}